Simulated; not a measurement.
{"formula": "SrMg2ZnSn", "space_group": "I4mm", "property": "Mössbauer parameters", "of": {"nucleus": "119Sn"}, "method": {"name": "r²SCAN", "program": "dft", "known_error": "In our tests its isomer shifts missed 27 measured ones by 0.12 mm/s on average, and its splittings were typically a quarter off, and too large for tin(II)."}, "notes": ["The parameters are for atoms at rest. Velocities are for the γ ray of 23.87 keV. The splitting has the sign of eQVzz, for the excited level's tabulated quadrupole moment Q of −132 mb (Stone, IAEA, INDC(NDS)-0833, 2021).", "The isomer shift is against CaSnO₃ or SnO₂, from the density at the nucleus by a straight line that is fitted to the measured shifts of 27 sites. How well it ranks similar crystals hasn't been tested.", "Spin–orbit coupling is left out, which can move the gradients at and beside Sn. In our tests it moved some heavy elements' by next to nothing, and Bi's in Bi₂Se₃ by over half."], "structure": {"cell": {"a": 4.591, "c": 12.258}, "sites": [["Sr", "2a", 0, 0, 0], ["Mg", "4b", 0, 0.5, 0.2484], ["Zn", "2a", 0, 0, 0.6136], ["Sn", "2a", 0, 0, 0.3965]], "relaxed_in": "r²SCAN", "starting_structure": "a calculated one from the Open Quantum Materials Database"}, "values": {"sites": {"Sn": {"isomer_shift_mm_per_s": 1.87, "quadrupole_splitting_mm_per_s": -0.41, "Vzz_1e21_V_per_m2": 4.95, "asymmetry": 0, "Vzz_axis": "along c (towards a neighbouring Zn)"}}}, "ground_state": {"method": "r²SCAN", "program": "dft", "energy_above_hull_meV_per_atom": 63, "magnetic_order": "none"}, "notes_on_the_results": {"notes": ["By Löwdin's projections, Sn's valence shell holds 1.55 s and 3.99 p electrons, of which the p orbital along the axis of Vzz holds 1.32 electrons, and the two across it 1.34 each on average. These counts move charge from anions to cations, so they compare only between sites with like neighbours, and to about 0.03 electron. In our tests an imbalance of under 0.2 electron followed the gradient poorly. In a few test crystals an s electron was worth about +3.6 mm/s of shift, and a p electron −0.4."]}, "run_times": {"this_property": ["r²SCAN single point with electric field gradients, 2 runs (5 atoms): 22 s (1,600 k-points) and 27 s (3,087 k-points) on 4 vCPUs (AMD EPYC).", "r²SCAN single point (5 atoms, 800 k-points): 20 s on 4 vCPUs (AMD EPYC).", "Together these used 4.6 vCPU-minutes."]}}